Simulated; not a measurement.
{"formula": "CrAl5", "space_group": "P6_322", "property": "electric field gradients and quadrupole couplings", "method": {"name": "r²SCAN", "program": "dft", "known_error": "In our tests on 74 crystals, none a known magnet or with a U, 83 quadrupole couplings lay typically 10% from the measured ones, but small ones can be far off, and in four salts with nearly degenerate d orbitals Fe's Mössbauer splittings were mostly 1.6 to 3 times too large."}, "notes": ["The gradients are for atoms at rest. Vzz is the tensor's principal value of largest size. A coupling is the size of eQVzz/h, for the isotope's tabulated quadrupole moment Q (Stone, IAEA, INDC(NDS)-0833, 2021). A site's number counts its element's sites in the structure's order.", "The remaining notes are on the crystal's structure and ground state.", "r²SCAN puts the magnetic metals Cr, Fe and Co too low in energy beside many of their compounds, so one that has been made can seem unstable, most of all where that element is among its competing phases.", "r²SCAN can give a metal moments that are too large, or that the real one lacks, and can choose the wrong order."], "caution": "Some of these results are doubtful; see the notes after them.", "values": {"sites": {"Cr": {"Vzz_1e21_V_per_m2": 1.82, "asymmetry": 0.14, "isotope": "53Cr", "quadrupole_coupling_size_MHz": 6.61, "highest_NQR_line_MHz": 3.32}, "Al1": {"Vzz_1e21_V_per_m2": 1.7, "asymmetry": 0.07, "Vzz_axis": "along c", "isotope": "27Al", "quadrupole_coupling_size_MHz": 6.02, "highest_NQR_line_MHz": 1.8}, "Al2": {"Vzz_1e21_V_per_m2": 0.41, "asymmetry": 0.71, "Vzz_axis": "along c", "isotope": "27Al", "quadrupole_coupling_size_MHz": 1.45, "highest_NQR_line_MHz": 0.402}, "Al3": {"Vzz_1e21_V_per_m2": -2.0, "asymmetry": 0.43, "isotope": "27Al", "quadrupole_coupling_size_MHz": 7.1, "highest_NQR_line_MHz": 2.06}}}, "structure": {"cell": {"a": 4.83, "c": 8.849}, "sites": [["Cr", "2c", "1/3", "2/3", 0.25], ["Al", "2b", 0, 0, 0.25], ["Al", "2d", "1/3", "2/3", 0.75], ["Al", "6g", 0.6602, 0, 0]], "relaxed_in": "r²SCAN", "starting_structure": "a guess, made by putting other elements into another crystal's structure, and relaxing or resizing it with learned potentials"}, "ground_state": {"method": "r²SCAN", "program": "dft", "energy_above_hull_meV_per_atom": 46, "magnetic_order": "antiferromagnetic"}, "notes_on_the_results": {"notes": ["By Löwdin's projections, Al1's p orbital along the axis of Vzz holds 0.62 electrons, and the two across it 0.76 each on average; Al2's p orbital along the axis of Vzz holds 0.69 electrons, and the two across it 0.77 each on average; Al3's p orbital along the axis of Vzz holds 0.81 electrons, and the two across it 0.66 each on average. These counts move charge from anions to cations, so they compare only between sites with like neighbours, and to about 0.03 electron. In our tests an imbalance of under 0.2 electron followed the gradient poorly.", "At Cr, a coarser mesh of k-points may change the gradient by up to a quarter, or by 0.04 × 10²¹ V/m² where it is small.", "The gradients are those of the magnetic state, whose order, uneven filling of the orbitals or slight distortion can give a site a gradient or an asymmetry that the structure's symmetry forbids. Where it makes a site's atoms differ, the largest is given. Vzz runs from −2.00 to −1.86 at Al3. An NQR line leaves out the hyperfine field of that order, which would split it.", "The remaining notes are on the crystal's structure and ground state.", "In its magnetic order, a distortion strains the crystal by up to 0.8% and shifts atoms by up to 0.02 Å, which is averaged out in the structure that is given."]}, "run_times": {"this_property": ["r²SCAN single point with electric field gradients, 2 runs (24 atoms, spin-polarised): 45 s (240 k-points) and 1.8 min (588 k-points) on 16 vCPUs (AMD EPYC).", "r²SCAN single point (24 atoms, 324 k-points, spin-polarised): 59 s on 16 vCPUs (AMD EPYC).", "Together these used 56 vCPU-minutes."]}}